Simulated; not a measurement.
{"formula": "Ni2RhGe", "space_group": "P4/mmm", "property": "magnetocrystalline anisotropy and orbital moments", "method": {"name": "r²SCAN with spin–orbit coupling, in the projected form, by second variation, summed by tetrahedra, without the spins' canting", "program": "dft", "known_error": "On 20 ferromagnetic metals in our tests, given their measured structures and orders, it had the measured easy direction for 16 and the anisotropy constant within a factor of two for 10, but another order can reverse its sign. r²SCAN has no unique form for spins that can tilt. On 60 random magnets with small cells, in the DFT code but with smearing, older PAW data and coarser k-meshes, the spin–orbit part in its multicollinear form, which we trust less, differed from the projected form's by a median of 21%, and had the other sign for 6."}, "notes": ["The anisotropy field is 2K/M, the magnetic hardness is √(K/μ₀M²), and the bound on the energy product is for a coercivity as large as that field.", "The anisotropy is for 0 K, and includes the dipolar energy. We haven't tested the orbital moments against measurements.", "The remaining notes are on the crystal's structure and ground state.", "r²SCAN can give a metal moments that are too large, or that the real one lacks, and can choose the wrong order."], "values": {"anisotropy_constant_MJ_per_m3": 0.5, "anisotropy_energy_meV_per_magnetic_atom": 0.075, "easy_axis": "c", "direction_is_clear_of_the_k_point_error": true, "anisotropy_field_T": 5.4, "magnetic_hardness_parameter": 3.38, "bound_on_the_energy_product_kJ_per_m3": 11, "spin_magnetisation_T": 0.23, "orbital_moments_μB": {"spins along c": {"Ni": 0.029, "Rh": 0.007}, "spins along a": {"Ni": 0.025, "Rh": 0.006}}}, "structure": {"cell": {"a": 3.6, "c": 3.739}, "sites": [["Ni", "2e", 0, 0.5, 0.5], ["Rh", "1a", 0, 0, 0], ["Ge", "1c", 0.5, 0.5, 0]], "relaxed_in": "r²SCAN", "starting_structure": "a calculated one from the Alexandria database"}, "ground_state": {"method": "r²SCAN", "program": "dft", "energy_above_hull_meV_per_atom": 65, "magnetic_order": "ferromagnetic"}, "notes_on_the_results": {"notes": ["Spin–orbit coupling is added to the collinear state by second variation. In r²SCAN the spin moments within atomic spheres are Ni 0.49, Rh 0.17 μB.", "The easy axis is c. Spins at right angles to it, along a, cost 0.075 meV per magnetic atom more, so K = 0.50 MJ/m³, to within about 0.04 from the k-points and how they are summed.", "In meV per magnetic atom, the energy along a less that along c is made of +0.064 from spin–orbit coupling in second variation with smearing, +0.013 from removing the smearing and −0.001 from the dipolar fields between the atoms (without a sample's shape). Half the change in each element's spin–orbit energy is Ni −0.025, Rh +0.109, Ge −0.009. That splits what two elements cause together equally between them, and would add up to the first part if second order were exact.", "Orbital moments are means over a site's atoms, projected on orthogonalised (Löwdin) atomic orbitals, in second variation, and positive where parallel to the atom's spin.", "The dipolar part is summed over the spin density of the run without spin–orbit coupling. It leaves out each atom's field on itself, taking an atom to be all the points that lie nearest to it.", "In its projected form, r²SCAN sees the spin density only along the direction that is being tested, so a tilt of the spins away from that direction has no exchange field. Symmetry lets the spins cant when they lie along some of these directions. The projected form leaves out the energy of that canting, which can exceed the whole anisotropy, and reverse its sign.", "The finest k-mesh has 6,912 points. The directions' energies are summed on it by tetrahedra, which have no smearing but converge more slowly with the k-mesh. The density, the spin and orbital moments and the elements' shares have a Gaussian smearing of 0.1 eV. The PAW data and the cutoff, of 528 eV, are the defaults of the DFT code."]}, "run_times": {"this_property": ["r²SCAN single point (4 atoms, 864 k-points, spin-polarised): 30 s on 4 vCPUs (Intel Xeon).", "NumPy and SciPy, dipolar sum over the spin density: 3 s on 4 vCPUs (Intel Xeon).", "r²SCAN single point with force-theorem magnetic anisotropy, continued from the converged state (4 atoms, 864 k-points, 6,912-point k-mesh for the non-self-consistent bands, spin-polarised): 3.3 min on 4 vCPUs (Intel Xeon).", "Together these used 15 vCPU-minutes."]}}